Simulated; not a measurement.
{"formula": "LiH2C5O4", "space_group": "P-1", "property": "large polarons", "method": {"name": "r²SCAN, by Fröhlich's model and Feynman's solution of it, from the band masses, the Born charges and the vibrations at Γ", "program": "dft", "known_error": "In our tests on six simple semiconductors and halides, the electrons' coupling lay within 20% of the value that follows from measurements in five (listed by Devreese, arXiv:cond-mat/0004497) and was half of it in CuCl (whose measured phonon we took from memory), and holes, edges of d or f bands and compounds of Pb, Bi or Po weren't tested."}, "notes": ["Masses are in electron masses, at the polar phonons' energy from each band edge, and α is the Fröhlich coupling. The model leaves out short-range forces, which can trap a carrier whatever its α.", "Here k is in the reciprocal vectors of the cell that is given.", "The remaining notes are on the crystal's structure and ground state.", "The gap in r²SCAN is typically 20 to 30% too narrow, by our tests."], "structure": {"cell": {"a": 5.067, "b": 7.146, "c": 7.271, "alpha": 83.01, "beta": 75.9, "gamma": 81.79}, "sites": [["Li", "2i", 0.2494, 0.0308, 0.387], ["H", "2i", 0.1775, 0.1654, 0.0439], ["H", "2i", 0.3523, 0.4382, 0.3339], ["C", "2i", 0.0985, 0.3135, 0.0262], ["C", "2i", 0.1472, 0.6208, 0.8538], ["C", "2i", 0.2501, 0.4278, 0.8815], ["C", "2i", 0.2762, 0.7684, 0.7056], ["C", "2i", 0.4934, 0.6768, 0.2317], ["O", "2i", 0.1217, 0.8976, 0.6405], ["O", "2i", 0.2997, 0.5827, 0.3378], ["O", "2i", 0.4643, 0.2412, 0.3427], ["O", "2i", 0.467, 0.8507, 0.2205]], "relaxed_in": "r²SCAN", "starting_structure": "a measured one from the Crystallography Open Database"}, "values": {"electron_frohlich_coupling": 4.32, "electron_polaron_binding_meV": null, "electron_polaron_mass_m_e": null, "hole_frohlich_coupling": 4.22, "hole_polaron_binding_meV": null, "hole_polaron_mass_m_e": null, "mean_longitudinal_polar_phonon_meV": 80}, "ground_state": {"method": "r²SCAN", "program": "dft", "energy_above_hull_meV_per_atom": 135, "magnetic_order": "none"}, "notes_on_the_results": {"notes": ["ε∞ is 2.67 and ε₀ is 3.88, and 1/ε∞ − 1/ε₀, as a mean over directions, is 0.118. The longitudinal polar modes that screen most lie between 43 and 205 meV. One mean stands for them only roughly.", "Electrons, at the zone-boundary point k = (0.5, 0, 0): the conductivity mass is 8.7, and α uses ⟨√m⟩² = 6.5. Summed over the polar modes, α is 4.32, and with a mean phonon of 78 meV the length √(ħ/2mω) is 2.7 Å. The polaron is bound by 357 meV, and its mass is 29. With the band's anisotropy, the coupling adds to the polaron's mass, to first order, as α = 4.91 would in a round band. By direction and band, the masses run from about 2.9 to 22 or more, so one mass stands for them only roughly. The polaron's binding and mass count as no value, and α is rough, since the length is too short for a model that treats the crystal as a continuum. Many carriers would lie further from the edge than the band was followed, so the conductivity mass and the polaron's mass are rough. At 0.76 Å⁻¹ from this edge the band is still within 0.03 eV of it, where even the heaviest fitted mass would put it 0.10 eV away. So the band is flatter along that way than the model takes it to be, or has another valley there, and these carriers' values are rough.", "Holes, at the zone-boundary point k = (0.5, 0, 0.5): the conductivity mass is 8.1, and α uses ⟨√m⟩² = 6.4. Summed over the polar modes, α is 4.22, and with a mean phonon of 80 meV the length √(ħ/2mω) is 2.7 Å. The polaron is bound by 358 meV, and its mass is 26. With the band's anisotropy, the coupling adds to the polaron's mass, to first order, as α = 4.76 would in a round band. By direction and band, the masses run from about 3.0 to 16 or more, so one mass stands for them only roughly. The polaron's binding and mass count as no value, and α is rough, since the length is too short for a model that treats the crystal as a continuum. Many carriers would lie further from the edge than the band was followed, so the conductivity mass and the polaron's mass are rough.", "Each band within 0.12 eV of an edge is calculated out to 0.4 Å⁻¹ from it, and interpolated smoothly between the calculated directions. The conductivity mass is from the carriers' mean squared speed in those bands, by Boltzmann's weights. Their kT is set to two fifths of the phonons' energy, so that a parabolic band's current would be carried at that energy.", "For the coupling and the range of masses, a band is taken as a parabola in each direction, which understates α and the polaron's mass where it flattens further out. Where it doesn't reach the phonons' energy, the parabola is fitted where it comes nearest to that, and is rough. In the coupling, a split-off band counts by its Boltzmann factor at 300 K, or is left out if it's over 0.04 eV away and flat in some direction. A polaron's mass is the conductivity mass times the factor that Feynman's whole solution gives for the ellipsoid that best fits its band."]}, "run_times": {"this_property": ["r²SCAN DFPT Γ-point phonons, permittivity and Born charges with their ground state (24 atoms, 40 k-points, further k-points of its own for the field's response): 41 s on 16 vCPUs (AMD EPYC).", "r²SCAN single point with band energies, 2 runs (24 atoms, 40 k-points, bands at 189 k-points): 7 to 32 s each on 16 vCPUs (AMD EPYC).", "Together these used 21 vCPU-minutes."]}}